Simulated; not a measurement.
{"formula": "K4MnMo3O12", "space_group": "P-1", "property": "relaxed structure and formation energy", "method": {"name": "r²SCAN+U (U = 1.7 eV on Mn and 2.7 eV on Mo)", "program": "dft", "known_error": "On oxides and halides with a U in our tests, it missed measured formation enthalpies by 0.03 eV per atom and volumes by 1% on average. Its competing phases and elements may have used any of our builds. Put on one zero, their energies agreed within 0.13 meV per atom in nine of ten, but about one magnetic run in fifty ended in another state."}, "notes": ["A learned potential took the relaxation's first steps, and DFT finished it. No distortion of lower symmetry was looked for, except any that an order of spins or orbitals brings, so the crystal may be unstable against one.", "The hull is built from a list of measured and predicted phases of these elements, in the same method. Most of those were relaxed by a learned potential and then loosely by DFT, which in a few left the potential's cell as it was.", "The energies of the metals with a U, and of O₂, F₂ and Cl₂, each have a shift that is fitted to measured formation enthalpies.", "A label such as K1 counts that element's sites, in the structure's order.", "The formation energy is relative to bcc K, Mn's fitted energy, Mo's fitted energy and O₂'s fitted energy.", "Our list of phases has no other structure of this formula, so none was compared.", "In our tests on oxides of divalent Mn or Ni, the gap in r²SCAN with a U was mostly too narrow, by up to 1.8 eV.", "r²SCAN+U can choose the wrong magnetic order, or give one to a crystal that really has none."], "values": {"formation_energy_eV_per_atom": -2.165, "energy_above_hull_meV_per_atom": 0, "band_gap_eV": 3.0, "gap_is_direct": true, "least_direct_gap_eV": 3.0, "density_g_per_cm3": 3.24, "volume_Å3_per_atom": 17.69, "magnetic_order": "antiferromagnetic", "kind_of_order_is_decided_in_this_method": true, "net_moment_μB_per_formula_unit": 0.0, "dimensions_of_bonding": 3, "is_polar": false, "nearest_neighbours_Å": {"Mo–O": 1.75, "Mn–O": 2.06, "K–O": 2.59}, "neighbours": {"K1 and K4": "8 O at 2.73 to 3.38 Å [more O from 3.65 Å]", "K2": "6 O (2 at 2.73, 2 at 2.76 and 2 at 2.85 Å) [KO₆ octahedron, angles 77 to 103°]", "K3": "6 O at 2.59 to 2.83 Å [KO₆ octahedron, angles 74 to 115°]", "K5": "7 O (6 at 2.62 to 2.78 and 1 at 3.51 Å) [2 more O at 3.97 to 3.98 Å]", "Mn": "6 O (5 at 2.06 to 2.22 and 1 at 2.80 Å) [MnO₆ octahedron, uneven bonds, angles 72 to 106°]", "Mo1, Mo2 and Mo3": "4 O at 1.75 to 1.80 Å [MoO₄ tetrahedron, angles 102 to 116°]", "O1, O3, O4 and O9": "1 Mo at 1.76 to 1.77 Å and 3 K at 2.71 to 3.03 Å", "O2 and O6": "1 Mo at 1.79 Å, 1 Mn at 2.06 to 2.12 Å (Mo–O–Mn 125 to 133°) and 1 K at 2.73 to 2.84 Å", "O5 and O11": "1 Mo at 1.75 to 1.76 Å and 3 K (2 at 2.61 to 2.83 and 1 at 3.10 to 3.38 Å)", "O7": "1 Mo at 1.75 Å and 4 K (2 at 2.59 to 2.73 and 2 at 3.33 to 3.51 Å)", "O8": "1 Mo at 1.79 Å and 2 Mn at 2.22 and 2.80 Å", "O10 and O12": "1 Mo at 1.79 to 1.80 Å, 1 Mn at 2.07 to 2.11 Å (Mo–O–Mn 132 to 139°) and 2 K at 2.77 to 3.05 Å"}, "shortest_distances_of_other_pairs_Å": {"Mn–Mo": 3.41, "K–Mn": 3.66, "K–Mo": 3.67, "K–K": 3.73, "Mn–Mn": 3.78}, "lowest_mixture_of_other_formulas": [{"formula": "K2MoO4", "space_group": "C2/m", "share_of_atoms": 0.525, "formation_energy_eV_per_atom": -2.199, "structure_is_from": "the Materials Project"}, {"formula": "K2Mn2Mo3O12", "space_group": "Pcca", "share_of_atoms": 0.475, "formation_energy_eV_per_atom": -2.121, "structure_is_from": "the Materials Project"}], "energy_above_that_mixture_meV_per_atom": -3}, "structure": {"cell": {"a": 7.748, "b": 9.913, "c": 10.065, "alpha": 92.92, "beta": 106.54, "gamma": 105.44}, "sites": [["K", "1a", 0, 0, 0], ["K", "1d", 0.5, 0, 0], ["K", "2i", 0.1445, 0.5663, 0.8838], ["K", "2i", 0.2474, 0.5261, 0.4732], ["K", "2i", 0.2761, 0.2371, 0.7766], ["Mn", "2i", 0.3476, 0.1214, 0.4504], ["Mo", "2i", 0.1189, 0.8487, 0.6112], ["Mo", "2i", 0.2571, 0.8084, 0.2479], ["Mo", "2i", 0.3804, 0.3608, 0.1869], ["O", "2i", 0.0531, 0.6912, 0.2658], ["O", "2i", 0.1074, 0.1482, 0.4967], ["O", "2i", 0.104, 0.6713, 0.6311], ["O", "2i", 0.1757, 0.9461, 0.7767], ["O", "2i", 0.201, 0.4413, 0.1327], ["O", "2i", 0.2483, 0.9867, 0.2651], ["O", "2i", 0.2643, 0.7824, 0.0767], ["O", "2i", 0.3031, 0.9175, 0.5361], ["O", "2i", 0.3436, 0.2175, 0.0593], ["O", "2i", 0.387, 0.3084, 0.3568], ["O", "2i", 0.4032, 0.5117, 0.7904], ["O", "2i", 0.4623, 0.7739, 0.3599]], "relaxed_in": "r²SCAN+U (U = 1.7 eV on Mn and 2.7 eV on Mo)", "before_relaxation": {"source": "a calculated one from the Materials Project", "space_group": "P-1", "cell": {"a": 7.974, "b": 10.128, "c": 10.324, "alpha": 92.83, "beta": 106.87, "gamma": 106.32}, "sites": [["K", "1a", 0, 0, 0], ["K", "1d", 0.5, 0, 0], ["K", "2i", 0.1503, 0.5688, 0.8867], ["K", "2i", 0.2485, 0.5243, 0.4782], ["K", "2i", 0.2733, 0.2363, 0.7736], ["Mn", "2i", 0.3369, 0.121, 0.4468], ["Mo", "2i", 0.1191, 0.8463, 0.6153], ["Mo", "2i", 0.2616, 0.8068, 0.2518], ["Mo", "2i", 0.3761, 0.3558, 0.1821], ["O", "2i", 0.0553, 0.6864, 0.2615], ["O", "2i", 0.1081, 0.1564, 0.4917], ["O", "2i", 0.1108, 0.6698, 0.6329], ["O", "2i", 0.1762, 0.9432, 0.7803], ["O", "2i", 0.1905, 0.426, 0.1251], ["O", "2i", 0.2471, 0.9828, 0.2664], ["O", "2i", 0.2806, 0.7811, 0.0856], ["O", "2i", 0.2945, 0.9237, 0.5386], ["O", "2i", 0.3441, 0.213, 0.0569], ["O", "2i", 0.3864, 0.3047, 0.3515], ["O", "2i", 0.412, 0.5108, 0.7968], ["O", "2i", 0.461, 0.7748, 0.3701]]}}, "notes_on_the_results": {"notes": ["Through its 6 O, Mn shares an edge with 1 Mn, and corners with 6 Mo. Through its 4 O, Mo1 shares corners with 3 Mn. Through its 4 O, Mo2 shares corners with 2 Mn. Through its 4 O, Mo3 shares a corner with 1 Mn. That count leaves out K.", "The relaxed crystal is itself among the listed phases, one from the Materials Project, and the Materials Project or the COD lists a sample in its space group.", "Occupations of the d shells' natural orbitals, out of 1 for each spin, with U = 1.7 eV on Mn and 2.7 eV on Mo: Mn, majority 1.00, 0.99 × 2, 0.98, 0.96 and minority 0.10, 0.07, 0.04, 0.03 × 2; Mo1, 0.41, 0.40 × 3, 0.39 in both spins; Mo2, 0.41 × 3, 0.40, 0.39 in both spins; Mo3, 0.41 × 3, 0.40 × 2 in both spins.", "The band gap is direct, at the zone-boundary point k = (0, 0.5, −0.5). Here k is in the reciprocal axes of the conventional cell."]}, "run_times": {"relaxation_and_ground_state": ["The learned potential PET-OMat, first guess at the structure, which DFT may not use (40 atoms): 23 s on 4 vCPUs (AMD EPYC).", "r²SCAN+U single point, 25 runs (spin-polarised): from 11 s (40 atoms, 18 k-points, light settings) to 97 s (40 atoms, 60 k-points) on 16 vCPUs, summing to 13 min.", "r²SCAN+U relaxation (40 atoms, 18 k-points, spin-polarised, 6 steps): 41 s on 16 vCPUs (AMD EPYC).", "r²SCAN+U single point with band energies, 2 runs (40 atoms, 60 k-points, spin-polarised): 2.9 min (bands at 46 k-points) and 3.7 min (bands at 94 k-points) on 16 vCPUs (AMD EPYC).", "Together these used 5.4 vCPU-hours."]}}